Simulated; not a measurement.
{"formula": "NiP2", "space_group": "C2/c", "property": "relaxed structure and ground state", "method": {"name": "r²SCAN", "program": "VASP 6.6.1", "in_general": "The crystal is relaxed with density functional theory in VASP, a plane-wave PAW code, using r²SCAN, a meta-GGA functional, with spin. DFT starts from a learned potential's guess (PET-MAD or PET-OMat) where that lies near the starting structure, and from the starting structure too where the guess goes far. A few collinear magnetic orders are tried wherever a moment survives, and the relaxation keeps the starting symmetry unless such an order lowers it. All this is at 0 K, for perfectly ordered crystals, without zero-point energy, spin–orbit coupling, a Hubbard U or long-range dispersion forces. VASP gives the energies, forces and stresses, and our own optimiser moves the atoms and the cell, with the stress corrected for the finite cutoff."}, "structure": {"cell": {"a": 6.479, "b": 5.572, "c": 5.593, "beta": 119.14}, "sites": [["Ni", "4c", 0.25, 0.25, 0], ["P", "8f", 0.195, 0.1151, 0.3332]], "relaxed_in": "r²SCAN", "starting_structure": "a measured one from the Crystallography Open Database", "before_relaxation": {"space_group": "C2/c", "cell": {"a": 6.352, "b": 5.604, "c": 5.621, "beta": 119.62}, "sites": [["Ni", "4c", 0.25, 0.25, 0], ["P", "8f", 0.1995, 0.1153, 0.3361]]}}, "values": {"volume_Å3_per_atom": 14.7, "density_g_per_cm3": 4.54, "formation_energy_eV_per_atom": -0.413, "cohesive_energy_eV_per_atom": 4.22, "band_gap_eV": 0.51, "least_direct_gap_eV": 0.55, "magnetic_order": "none"}, "measured": ["Measured at an unlisted temperature: a = 6.352 Å, b = 5.604 Å, c = 5.621 Å and β = 119.62° (Kristallografiya 45, 974, 2000; COD 1526196). The relaxed volume is 1.4% larger. In the measured cell, the relaxed fractional coordinates put every atom within 0.03 Å of its measured place."], "notes_on_the_results": {"notes": ["Relaxed NiP₂: space group C2/c, 6 atoms in the primitive cell, 14.70 Å³ per atom, 4.54 g/cm³", "Neighbours: Ni has 4 P at 2.19 Å [NiP₄ square]. P has 2 Ni at 2.19 Å and 2 P at 2.23 Å. The shortest Ni–Ni distance is 3.08 Å.", "Formation energy: −0.413 eV per atom, from ferromagnetic fcc Ni (space group Fm-3m) and black P (space group Cmce; measured enthalpies start from red P or else from white P, which lies higher).", "Magnetism: no moments survive from a start with parallel spins.", "Band gap (r²SCAN): 0.51 eV, indirect, from a point near k = (0.43, 0.23, −0.39) to a point near k = (0.49, 0, −0.61). The least direct gap is 0.55 eV, at a point near k = (0.5, 0, −0.6). Here k is in the reciprocal axes of the conventional cell."]}, "run_times": {"this_calculation": ["VASP, r²SCAN single point, 3 runs (6 atoms): from 41 s (60 k-points, spin-polarised, light settings) to 2.2 min (243 k-points) on 4 vCPUs (AMD EPYC), summing to 5.0 min.", "The learned potential PET-OMat, finite-difference Hessian to precondition DFT's relaxation (6 atoms): 5 s on 4 vCPUs (AMD EPYC).", "VASP, r²SCAN relaxation (6 atoms, 120 k-points, 3 steps): 1.9 min on 16 vCPUs (Intel Xeon).", "VASP, r²SCAN single point with band energies (6 atoms, 240 k-points, bands at 591 k-points): 5.2 min on 16 vCPUs (AMD EPYC).", "Together these used 2.2 vCPU-hours."]}}